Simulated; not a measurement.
{"formula": "Cu6TaNbSe8", "space_group": "F-43m", "property": "point defect", "of": {"defect": "Nb vacancy"}, "method": {"name": "HSE06 supercell at one k-point, with the atoms held where r²SCAN left them after a search in PBEsol, and corrected for its size", "program": "VASP 6.6.1, with our DFT code for the band gap and the permittivities, and pydefect 0.10.1 for the correction"}, "notes": ["At a charge of −3 or above, the vacancy's holes can bond the anions around it in many ways. So further starting structures brought those anions together, or moved one towards the empty site. The most promising new structures, if any, were also relaxed in r²SCAN, and count where it finds them clearly lower. A still lower one isn't ruled out.", "Each charge's spin was chosen at a k-point that splits degenerate levels, and in PBEsol unless another came close there, so a higher one may be the true one.", "The remaining notes are on the crystal's structure and ground state.", "r²SCAN puts Cu's and Ag's filled d levels too high, so such a compound's gap is typically 0.6 to 1.1 eV too narrow, and can close."], "caution": "Some of these results are doubtful; see the notes after them.", "structure": {"cell": {"a": 11.33}, "sites": [["Cu", "24f", 0.2503, 0, 0], ["Ta", "4a", 0, 0, 0], ["Nb", "4b", 0.5, 0.5, 0.5], ["Se", "16e", 0.1245, 0.1245, 0.1245], ["Se", "16e", 0.6247, 0.6247, 0.6247]], "relaxed_in": "r²SCAN", "starting_structure": "a calculated one from the Materials Project"}, "values": {"host_band_gap_eV": 2.3, "stable_charges": [0, -1, -2], "further_charges_may_be_stable": true, "transition_levels": [{"charges": "0/-1", "above_valence_band_eV": 0.87, "below_conduction_band_eV": 1.43}, {"charges": "-1/-2", "above_valence_band_eV": 1.6, "below_conduction_band_eV": 0.7}]}, "ground_state": {"method": "r²SCAN", "program": "our DFT code", "energy_above_hull_meV_per_atom": 0, "magnetic_order": "none"}, "notes_on_the_results": {"notes": ["Charges from +1 to −5 were calculated, in a supercell of 64 atoms whose images lie 11.3 Å apart. There, at one mean-value k-point, away from Γ, VASP relaxed 38 defect structures with PBEsol, and then, with r²SCAN, the best at each charge that the defect held. A relaxation stops, often at its first step in the second functional, once it is predicted to gain under 4 meV more in the first or 8 meV in the second, and that gain is counted. One that runs out of steps may have up to 50 meV left. The size correction (after Kumagai and Oba) uses a static permittivity of 7.0.", "VASP then ran HSE06 on five of the defect's structures and on the perfect cell, with the atoms held. Those are the states that were stable in r²SCAN or might become so, and the hybrid hasn't tested any other charge. The valence-band top is the perfect cell's highest level, moved by r²SCAN's step from its k-point to the true top, and the gap of 2.3 eV is HSE06's by our DFT code. These values leave out spin–orbit coupling, which narrows the ground state's gap by 0.02 eV.", "As the Fermi level rises through the gap, the defect's charge goes from 0 to −1, then −2. (0/−1) lies 0.87 eV above the valence-band top and 1.43 eV below the conduction-band bottom. (−1/−2) lies 1.60 eV above the valence-band top and 0.70 eV below the conduction-band bottom. No positive state was found to be stable in the gap (though the crossing (+1/0) lies only 0.10 eV inside the valence band).", "Counting from the valence-band top, the study from r²SCAN's energies, in the same gap, has (+1/0) at 0.42 eV; (0/−1) at 1.16 eV; (−1/−2) at 1.84 eV.", "At a charge of −2, with three unpaired electrons and 63% of the atoms' spin on four Se, its 4 nearest Se (at first 2.45 Å away) move about 0.05 Å inwards, and its 6 nearest Cu (at first 2.83 Å away) move about 0.15 Å inwards. At a charge of −1, with two unpaired electrons and 63% of the atoms' spin on three Se, its 4 nearest Se (at first 2.45 Å away) move about 0.1 Å inwards, and its 6 nearest Cu (at first 2.83 Å away) move about 0.15 Å inwards. At a charge of 0, with one unpaired electron and 36% of the atoms' spin on one Se, its 4 nearest Se (at first 2.45 Å away) move about 0.15 Å inwards, and its 6 nearest Cu (at first 2.83 Å away) move about 0.15 Å inwards.", "The study in r²SCAN has these doubts, which the hybrid hasn't tested. With the Fermi level at the conduction-band bottom, Cu on Nb's site and a distant vacancy of Cu together cost 1.5 eV less, so there this vacancy may turn into such a pair."], "on_the_method": {"known_error": "This sort of defect wasn't checked systematically, but donors' levels deeper than 0.1 eV were 0.3 eV from measured ones on average, and anion vacancies' 0.5 eV."}}, "run_times": {"this_property": ["Our DFT code, r²SCAN single point (16 atoms, 3×3×3 k-mesh): 14 s on 4 vCPUs (AMD EPYC).", "Our DFT code, HSE06 single point with band energies (16 atoms, 3×3×3 k-mesh, bands at 1 k-point): 56 s on 16 vCPUs (AMD EPYC).", "Our DFT code, r²SCAN single point with band energies (16 atoms, 4×4×4 k-mesh, bands at 4 k-points): 25 s on 4 vCPUs (AMD EPYC).", "Our DFT code, r²SCAN DFPT Γ-point phonons, permittivity and Born charges with their ground state (16 atoms, 4×4×4 k-mesh, further k-points of its own for the field's response): 63 s on 16 vCPUs (AMD EPYC).", "pydefect, finite-size charge corrections, 52 runs: 2 to 4 s each on 4 vCPUs, summing to 2.0 min.", "Its runs, timed or not, include those on the perfect crystal, and the semilocal search for the defect's structures."]}}